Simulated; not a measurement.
{"formula": "Sr2RhIr3Ge4", "space_group": "P-4m2", "property": "optical response and colour of a metal", "method": {"name": "r²SCAN", "program": "dft", "known_error": "In our tests on 21 metals, its reflectance near 633 nm missed the measured one by 4 percentage points in the median, but by 19 to 28 in copper, TiN and AuAl₂, and in an earlier test by 38 in VN."}, "notes": ["The spectrum is that of independent particles, without local fields or spin–orbit coupling. The free electrons' damping isn't calculated, but taken as 0.1 eV. The transitions between bands are smeared by 0.1 eV, and their lifetimes, which would smooth peaks and dips, are left out.", "A reflectance is a flat surface's at normal incidence, and the colour is that of its mirror reflection in daylight. They and ε are means over polarisations. The film is free-standing and has that mean ε, and the sunlight is AM1.5G. The sphere is far smaller than the wavelength, and a value for a range is a mean over photon energy.", "The lowest plasmon is taken as the first energy at which ε₁ rises through zero with an ε₂ under 2, or under 5 if that zero is sharp. The strongest peak of energy loss can lie far higher. Over 8 eV ε₁ often grazes zero, so the plasmon can be many eV wide, and another zero could have counted. Its energy hasn't been tested against measurement."], "structure": {"cell": {"a": 4.294, "c": 10.189}, "sites": [["Sr", "2g", 0, 0.5, 0.2508], ["Rh", "1a", 0, 0, 0], ["Ir", "1b", 0.5, 0.5, 0], ["Ir", "2g", 0, 0.5, 0.6258], ["Ge", "1c", 0.5, 0.5, 0.5], ["Ge", "1d", 0, 0, 0.5], ["Ge", "2g", 0, 0.5, 0.8749]], "relaxed_in": "r²SCAN", "starting_structure": "a calculated one from the Alexandria database"}, "values": {"unscreened_plasma_energy_of_free_electrons_eV": 3.81, "least_unscreened_plasma_energy_over_polarisations_eV": 1.83, "polarisation_of_plasmon_and_onset": "across c", "lowest_plasmon_eV": 15.3, "interband_onset_eV": null, "reflectance_percent": {"450 nm": 53, "550 nm": 51, "633 nm": 59, "650 nm": 60}, "permittivity_at_633_nm": {"ε1": -5.5, "ε2": 14}, "interband_ε2": {"0.5 eV": 63, "0.75 eV": 53, "1 eV": 38, "1.25 eV": 32, "1.5 eV": 28, "2 eV": 14, "3 eV": 8.1, "5 eV": 5.3}, "plasmonic_quality_−ε1/ε2_at_633_nm": 0.38, "colour_CIELAB": {"L*": 78, "a*": 5, "b*": 1, "C*": 5}, "sunlight_absorbed_by_an_opaque_piece_percent": 40, "daylight_through_a_10_nm_film_percent": 31, "width_of_hyperbolic_range_eV": 0.0, "absorption_of_a_small_sphere_in_water_um2_per_um3": {"400 to 700 nm": 22, "700 to 1350 nm": 5.1}, "mean_interband_ε2_from_800_to_2500_nm": 42}, "ground_state": {"method": "r²SCAN", "program": "dft", "energy_above_hull_meV_per_atom": 62, "magnetic_order": "none"}, "notes_on_the_results": {"notes": ["The free electrons' plasma energy is 3.81 eV (4.5 across c and 1.8 along c). The plasmon is given for light polarised across c, where the crystal conducts best. That polarisation's ε₁ first rises through zero at 4.39 eV, but with an ε₂ of 4.9 that is too damped to count as a plasmon. With such a loss a zero counts only if its width is under a fifth of its energy, and this one's width is 2.40 eV. The lowest zero that is sharp, or has little loss, is the plasmon at 15.30 eV.", "Up to 8 eV, the mean ε₂ of the transitions between bands has a local peak of 66 at 0.6 eV. For light polarised across c, the ε₂ of the transitions between bands is already over 1 at 0.3 eV, the lowest energy that is looked at, so no onset is given. A clear window, in which it stays under 1 just above the plasmon, is looked for only where the plasmon lies under 5 eV.", "At 633 nm, by axis, ε is −2.6 + 16i across c and −11 + 11i along c. Depending on the polarisation, it reflects 54% across c and 70% along c, a contrast of 16 points.", "Between 0.5 and 5 eV, a small sphere of it in water absorbs with its most prominent peak at 4.16 eV, where its cross-section for each volume is 60 μm² per μm³ and ε is −1.1 + 5.6i for the polarisation that absorbs most. The sphere's plasmon needs ε₁ near −3.5 and a small ε₂.", "From 0.3 eV, the lowest energy that is looked at, to 1.03 eV, ε₁ is negative for one polarisation and positive for another, and that is the widest of several such stretches. But to count as hyperbolic it has to be larger in size than ε₂ in both, and no such range is 0.05 eV wide. Within that stretch it comes nearest at 0.36 eV, where ε is −90 + 81i across c and 55 + 70i along c."]}, "run_times": {"this_property": ["r²SCAN single point with independent-particle optics (10 atoms, 294 k-points, 147-point k-mesh for the optics, 161 bands, k·p interpolation between the k-points): 1.8 min on 4 vCPUs (AMD EPYC)."]}}